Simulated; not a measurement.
{"formula": "Pd2Sn", "space_group": "Pnma", "property": "phonon-limited electrical resistivity", "method": {"name": "Harmonic phonons and their coupling to the electrons by linear response in r²SCAN, without spin–orbit coupling, and then the Boltzmann equation, whose result our own script scales to the converged plasma energy", "program": "dft", "known_error": "In our tests it gave 0.35 to 1.6 times the measured resistivities of 37 compounds, and typically 0.85 times."}, "notes": ["The mesh of phonons stands for a supercell 12 Å wide. The electrons' smearing of 0.4 eV, with which the phonons were calculated, can hide a weak charge-density wave. For the sums over the Fermi surface, the phonons and their coupling were interpolated onto a much denser mesh.", "The resistivity that is given without an axis is the inverse of the conductivity's mean over directions, the mean free path is a mean too, and the plasma energy a root mean square.", "The mean free path isn't scaled to the converged plasma energy, and its convergence with the mesh for the Fermi surface wasn't checked. With an eighth of the points on the mesh for the Fermi surface, the resistivity comes out within 1%, and the wire's differs by under 1%. The full mesh's density of states is within 3% of the converged one. The phonons' own mesh wasn't refined. At q = (0, 0, 0.5), q = (0, 0.5, 0.5), q = (0.5, 0, 0.5) and q = (0.5, 0.5, 0.5) in the reciprocal axes of the cell that is given, where a distortion would double the primitive cell, the phonons are merely interpolated, so an instability there could be missed.", "In our tests on 20 superconductors, λ in r²SCAN was typically 1.5 times the value inferred from experiment."], "values": {"resistivity_300K_microohm_cm": 19, "resistivity_by_axis_300K_microohm_cm": {"a": 19, "b": 16, "c": 24}, "resistivity_rise_300K_percent_per_K": 0.34, "resistivity_77K_microohm_cm": 4.1, "resistivity_of_8nm_wire_along_best_of_three_axes_300K_microohm_cm": 31, "current_weighted_mean_free_path_300K_nm": 8.2, "drude_lifetime_300K_fs": 10, "electronic_thermal_conductivity_by_wiedemann_franz_300K_W_per_m_K": 38, "plasma_energy_eV": 5.0, "plasma_energy_by_axis_eV": {"a": 4.9, "b": 5.5, "c": 4.5}, "root_mean_square_fermi_speed_1e6_m_per_s": 0.66, "states_of_both_spins_at_fermi_level_per_eV_per_atom": 0.36, "electron_phonon_coupling_lambda": 0.37, "transport_electron_phonon_coupling": 0.4, "phonon_energy_below_which_half_of_the_transport_coupling_lies_meV": 8.9, "phonon_energy_below_which_half_of_the_resistivity_at_77K_lies_meV": 8.2}, "structure": {"cell": {"a": 5.701, "b": 4.335, "c": 8.16}, "sites": [["Pd", "4c", 0.0479, 0.25, 0.2079], ["Pd", "4c", 0.1718, 0.25, 0.5603], ["Sn", "4c", 0.205, 0.25, 0.8881]], "relaxed_in": "r²SCAN", "starting_structure": "a calculated one from the Materials Project"}, "ground_state": {"method": "r²SCAN", "program": "dft", "energy_above_hull_meV_per_atom": 0, "magnetic_order": "none"}, "notes_on_the_results": {"notes": ["In μΩ cm, the resistivity is 1207 times the transport coupling, λ_tr, over the square of the plasma energy in eV, times 0.98 for how fully 300 K excites the phonons, and times 1.01 for the rest: the current favours the states that scatter least, and the bands change within kT of the Fermi level. The rise with temperature and the value at 77 K are by Ziman's formula, which at 77 K lay 10 to 80% above the full Boltzmann equation in our tests.", "The wire is a square one along b, the best of three directions at right angles, whose walls scatter every electron diffusely. Wires in other directions may differ: in our two tests on cubic metals, they gave up to 7% more in NiAl, and about twice as much in ReO₃."]}, "run_times": {"this_property": ["r²SCAN single point (12 atoms, 48 k-points): 12 s on 4 vCPUs (Intel Xeon).", "r²SCAN single point (12 atoms, 450 k-points): 24 s on 16 vCPUs (Intel Xeon).", "r²SCAN relaxation (12 atoms, 210 k-points, 5 steps): 6 s on 16 vCPUs (AMD EPYC).", "r²SCAN DFPT electron–phonon coupling with its ground state, Boltzmann resistivity and Eliashberg equations (12 atoms, 216 k-points, 8-point q-mesh, 4,096-point fine k- and q-mesh): 65 min on 60 vCPUs (Intel Xeon).", "Together these used 65 vCPU-hours."]}}